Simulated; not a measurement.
{"formula": "CrIr5P", "space_group": "P4/mmm", "property": "orbital make-up of the electronic states", "method": {"name": "r²SCAN, with Löwdin's projections of the states", "program": "our DFT code", "known_error": "In our tests on 61 crystals, our DFT code and VASP agreed within 0.05 eV on a centre and 1 point on a share nine times in ten, but another choice of orbitals often changes a share by 10 to 60% of itself, and typically moves a centre by 0.1 eV, or by 0.3 for an early metal's d and 0.7 for a metal's p."}, "notes": ["Our DFT code projects the states on free atoms' orbitals, made orthogonal by Löwdin's method, and our own script averages over energy, so counts and shares are approximate.", "A shell's centre is the mean energy of the middle 80% of its filled states, over all its element's atoms, and its marks are the means around their 10% and 90% points. Its count includes its share of the bonds, so a formally empty shell has one too.", "Energies are from the Fermi level, and states are counted down to −12 eV, or −17 for Cr 3d and P 3p. A shell may have gaps between its marks, so its centre is a mean and needn't be a level. Weight in a distant band can pull a mark far out, and the centre too.", "Densities of states are of both spins, and are converged to about 5%, except beside narrow peaks and in dips. Those at the Fermi level are averaged over about 0.1 eV, so beside a steep edge they take in its tail.", "The rest of the states lies in shells that aren't named, such as most elements' outer s, or in no orbital, as between the atoms. Most metals' empty p shells aren't projected on, so their neighbours' counts and shares take in part of that weight.", "These states are calculated without spin–orbit coupling, which would split Ir 5d.", "The remaining notes are on the crystal's structure and ground state.", "r²SCAN puts the magnetic metals Cr, Fe and Co too low in energy beside many of their compounds, so one that has been made can seem unstable, most of all where that element is among its competing phases.", "r²SCAN can give a metal moments that are too large, or that the real one lacks, and can choose the wrong order."], "values": {"filled_shells": {"Cr 3d": {"electrons_per_atom": 5.0, "centre_eV": -2.65, "lower_mark_eV": -5.6, "upper_mark_eV": -0.7}, "Ir 5d": {"electrons_per_atom": 7.9, "centre_eV": -3.61, "lower_mark_eV": -6.5, "upper_mark_eV": -1.0}, "P 3p": {"electrons_per_atom": 3.5, "centre_eV": -6.56, "lower_mark_eV": -8.7, "upper_mark_eV": -2.2}}, "states_at_the_fermi_level_per_eV_per_atom": 0.53, "mean_states_per_eV_per_atom_in_ranges_from_the_fermi_level": {"−1.5 to 0 eV": 0.9, "−0.3 to 0 eV": 0.52, "0 to 0.3 eV": 0.59, "0 to 1.5 eV": 0.67}, "shares_at_the_fermi_level_percent": {"Ir 5d": 69, "Cr 3d": 19, "P 3p": 2, "the rest": 10}, "states_at_the_fermi_level_per_eV_per_atom_of_its_element": {"Cr 3d": 0.7, "Ir 5d": 0.51, "P 3p": 0.089}}, "structure": {"cell": {"a": 3.87, "c": 6.56}, "sites": [["Cr", "1a", 0, 0, 0], ["Ir", "1c", 0.5, 0.5, 0], ["Ir", "4i", 0, 0.5, 0.2844], ["P", "1d", 0.5, 0.5, 0.5]], "relaxed_in": "r²SCAN", "starting_structure": "a calculated one from the Alexandria database"}, "ground_state": {"method": "r²SCAN", "program": "our DFT code", "energy_above_hull_meV_per_atom": 83, "magnetic_order": "ferromagnetic"}, "notes_on_the_results": {"notes": ["Within 1.5 eV of the Fermi level the density of states, per eV and atom and averaged over about 0.1 eV, is highest (1.22) at −1.10 eV. Within 1.5 eV of the Fermi level it is lowest (0.49) at +1.15 eV."]}, "run_times": {"this_property": ["Our DFT code, r²SCAN single point with density of states (7 atoms, 486 k-points, 2,890-point k-mesh for the density of states, spin-polarised): 23 s on 16 vCPUs (AMD EPYC)."]}}